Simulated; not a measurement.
{"formula": "Na2Mg(CO3)2", "space_group": "R-3", "property": "relaxed structure and ground state", "method": {"name": "r²SCAN0", "program": "dft", "in_general": "The crystal is relaxed with density functional theory in a plane-wave PAW code, using r²SCAN0, a hybrid of r²SCAN with a quarter of exact exchange, with spin. DFT starts from a learned potential's guess (PET-MAD or PET-OMat) where that lies near the starting structure, and from the starting structure too where the guess goes far. A few collinear magnetic orders are tried wherever a moment survives, and the relaxation keeps the starting symmetry unless such an order lowers it. All this is at 0 K, for perfectly ordered crystals, without zero-point energy, spin–orbit coupling, a Hubbard U or long-range dispersion forces. Here r²SCAN relaxes each crystal first and searches its magnetic orders. r²SCAN0 then relaxes it again on a coarser k-mesh, and its energy is corrected to the usual mesh by the change that r²SCAN shows between the two. In HSE06, where we tested it, that leaves an error of about 2 meV per atom in an insulator, and up to 20 in a metal. Where both functionals give a crystal no moments and a gap of over 0.15 eV, and r²SCAN shows that the coarser mesh displaces its structure, that is corrected in the same way."}, "values": {"volume_Å3_per_atom": 10.18, "density_g_per_cm3": 2.82, "formation_energy_eV_per_atom": -2.066, "band_gap_eV": 7.94, "least_direct_gap_eV": 8.05, "magnetic_order": "none"}, "structure": {"cell": {"a": 4.895, "c": 16.188}, "sites": [["Na", "6c", 0, 0, 0.1975], ["Mg", "3a", 0, 0, 0], ["C", "6c", 0, 0, 0.4096], ["O", "18f", 0.0439, 0.4509, 0.2558]], "relaxed_in": "r²SCAN0", "starting_structure": "a measured one from the Crystallography Open Database", "before_relaxation": {"space_group": "R-3", "cell": {"a": 4.942, "c": 16.406}, "sites": [["Na", "6c", 0, 0, 0.196], ["Mg", "3a", 0, 0, 0], ["C", "6c", 0, 0, 0.41], ["O", "18f", 0.0403, 0.4657, 0.2567]]}}, "measured": ["Measured at an unlisted temperature: a = 4.942 Å and c = 16.406 Å (American Mineralogist 58, 211, 1973; COD 9000298). The relaxed volume is 3.2% smaller. In the measured cell, the relaxed fractional coordinates put every atom within 0.09 Å of its measured place."], "notes_on_the_results": {"notes": ["Relaxed Na₂Mg(CO₃)₂: space group R-3, 11 atoms in the primitive cell, 10.18 Å³ per atom, 2.82 g/cm³", "Neighbours: Na has 6 O (3 at 2.31 and 3 at 2.54 Å) [3 more O at 2.96 Å]. Mg has 6 O at 2.06 Å [MgO₆ octahedron, angles 87 to 93°]. C has 3 O at 1.28 Å. O has 1 C at 1.28 Å, 1 Mg at 2.06 Å and 2 Na at 2.31 and 2.54 Å. The shortest Na–Na distance is 3.00 Å and Na–Mg 3.20 Å.", "Formation energy: −2.066 eV per atom, from bcc Na (space group Im-3m), hcp Mg (space group P6_3/mmc), graphite (space group P6_3/mmc) and O₂ molecules.", "Magnetism: no moments.", "r²SCAN had relaxed the crystal to 10.36 Å³ per atom.", "Band gap (r²SCAN0): 7.94 eV, indirect, from the zone-boundary point k = (0.5, 0, 0.5) to Γ. The least direct gap is 8.05 eV, at Γ. On this structure r²SCAN's gap is 5.37 eV, and its least direct gap is 5.47 eV. Here k is in the reciprocal axes of the conventional cell."]}, "run_times": {"this_calculation": ["r²SCAN single point, 4 runs (11 atoms): from 4 s (25 k-points) to 11 s (432 k-points) on 4 vCPUs, summing to 33 s.", "r²SCAN relaxation (11 atoms, 98 k-points, 6 steps): 10 s on 4 vCPUs (AMD EPYC).", "r²SCAN0 relaxation (11 atoms, 25 k-points, 7 steps): 13 s on 16 vCPUs (AMD EPYC).", "r²SCAN single point with band energies, 2 runs (11 atoms, 98 k-points): 6 s (bands at 31 k-points) and 11 s (bands at 139 k-points) on 4 vCPUs (Intel Xeon).", "r²SCAN0 single point (11 atoms, 4×4×4 k-mesh): 5 s on 16 vCPUs (AMD EPYC).", "Together these used 8.8 vCPU-minutes."]}}